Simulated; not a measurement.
{"subject": "Segregation of B to the coincidence interface of Ru(0001) with N-terminated TiN(111)", "series": ["Guests at the coincidence interface of Ru(0001) with N-terminated TiN(111), in which the guest changes", "B at the interfaces of Ru (hcp), in which the other material or the faces that meet changes"], "method": "Plane-wave PAW r²SCAN, at a cutoff of 510 eV, with no spin–orbit coupling, zero-point energy or entropy. The periodic cell has 187 sites and one guest for every 1.01 nm² of the interface, 10.8 Å from its images. Its size is fixed, and its second interface, whose atoms are held, is 12.3 Å away across the Ru. The learned potential PET-MAD proposed forms at the interface from 72 starts. r²SCAN relaxed 6 of those forms, mostly the likeliest to be lowest. The perfect crystal, in a cell of 96 sites, was searched likewise. The starts had the guest both on sites and in holes, and an atom that it replaces goes to the perfect crystal. A guest beside a vacancy wasn't tried, and a large one may lie lower there. Nor was it tried on the sites of the TiN or inside that, where it may lie lower. Relaxations ran to 0.015 eV/Å, looser than the program's default, on 4 k-points with a Gaussian smearing of 0.25 eV. Each energy is a single point on 27 k-points, at a smearing of 0.15 eV, with a search for lower electronic states, extrapolated to no smearing. In those the program solves a few k-points and interpolates to the rest, which isn't its default, and the search's trials take a coarser mesh. The other cells' meshes are about as dense. The other methods are such single points on r²SCAN's lowest structures, scaled to their own volume of Ru: PBEsol (480 eV, lengths × 0.9954) and RPBE (480 eV, lengths × 1.0116). Neighbours are an element's atoms up to 1.25 times as far as its nearest. A segregation energy is a form's energy less that of the guest's lowest form in the perfect crystal, so a negative one means that the interface binds it. Whether the guest would dissolve or precipitate isn't tested.", "known_errors": "In our tests on 6 cases at interfaces, twice the area moved the lowest segregation energy by 0.04 eV on average (8% of the mean size, and at most 0.11 eV), and the change in the work of separation by 0.07 eV on average (8% of the mean size, and at most 0.18 eV). Harder searches on other potentials found a form over 0.05 eV lower, in the bulk or at the interface, in none of 20 random cases, and on the faces in 4 of 20. None of those tests had a compound wire or SiO2. ", "lab_check": "Too few measurements could be compared to pass or fail our segregation energies at interfaces. Against the only one, a loosely measured enthalpy at Al's interface with Al₂O₃, r²SCAN bound the guest too weakly, by 57% of the measured size.", "clean_interface": {"method": "r²SCAN", "surface_cells_of_wire_and_partner": [16, 13], "angle_between_their_shortest_lattice_vectors_deg": 13.9, "wire_strain_percent": 0, "partner_principal_strains_percent": [0.3, 0.3], "wire_thickness_A": 12.3, "partner_thickness_A": 8.9, "wire_atoms_in_a_full_layer": 16, "wire_atoms_added_at_the_interface": 0, "wires_outer_layers": [{"atoms": 16, "spacing_from_the_partners_first_layer_A": 1.81}], "pairs_across_the_interface": {"Ru-N": {"shortest_A": 2.0, "within_2.6_A": {"pairs_per_nm2": 23.7, "mean_A": 2.21}}, "Ru-Ti": {"shortest_A": 2.84, "within_3.67_A": {"pairs_per_nm2": 36.5, "mean_A": 3.27}}}, "work_of_separation_J_m2": 2.63, "work_of_parting_one_layer_within_the_wire_J_m2": 5.77, "found_by": "learned potentials' searches over translations and the number of the wire's atoms, with the lowest forms relaxed in r²SCAN. The orientation and termination were chosen, and the interface was kept sharp."}, "in_the_perfect_crystal": [{"form": "interstitial", "r²SCAN": {"nearest_site_of_the_clean_cell_A": 1.89, "guest_to_neighbours_A": {"Ru": [2.02, 2.02, 2.02, 2.02, 2.02, 2.02]}, "guest_Voronoi_volume_A3": 8.2, "largest_move_of_the_host_A": 0.13, "guest_Bader_charge_e": -0.12}}, {"form": "in place of Ru", "r²SCAN": {"site_without_the_guest": {"neighbours": "12 Ru at a mean 2.67 Å", "Voronoi_volume_A3": 13.5}, "guest_off_that_site_A": 0.63, "guest_to_neighbours_A": {"Ru": [2.19, 2.2, 2.45, 2.46, 2.48, 2.48]}, "guest_Voronoi_volume_A3": 12.8, "largest_move_of_the_host_A": 0.06, "guest_Bader_charge_e": -0.16, "above_the_lowest_eV": 1.07}}], "at_the_interface": [{"form": "interstitial, 0.7 Å from the plane, towards the TiN", "such_places_per_nm2": 0.99, "r²SCAN": {"nearest_site_of_the_clean_cell_A": 1.78, "guest_to_neighbours_A": {"N": [1.54, 1.54, 1.54]}, "guest_Voronoi_volume_A3": 6.7, "largest_move_of_the_host_A": 0.29, "guest_Bader_charge_e": 1.79, "segregation_energy_eV": -0.7}}, {"form": "in place of Ru, 1.6 Å from the plane", "such_places_per_nm2": 2.96, "r²SCAN": {"site_without_the_guest": {"neighbours": "2 N at a mean 2.23 Å, 9 Ru at a mean 2.70 Å and 3 Ti at a mean 3.26 Å", "Voronoi_volume_A3": 12.6}, "guest_off_that_site_A": 1.43, "guest_to_neighbours_A": {"Ru": [2.03, 2.03, 2.04, 2.04, 2.33], "N": [2.77, 3.18]}, "guest_Voronoi_volume_A3": 11.7, "largest_move_of_the_host_A": 0.23, "guest_Bader_charge_e": 0.04, "segregation_energy_eV": -0.48}}, {"form": "interstitial, 1.7 Å from the plane", "such_places_per_nm2": 2.96, "r²SCAN": {"nearest_site_of_the_clean_cell_A": 1.7, "guest_to_neighbours_A": {"Ru": [2.0, 2.0, 2.03, 2.06, 2.08, 2.1]}, "guest_Voronoi_volume_A3": 8.6, "largest_move_of_the_host_A": 0.32, "guest_Bader_charge_e": -0.05, "segregation_energy_eV": -0.48}}, {"form": "interstitial, 0.7 Å from the plane, towards the TiN", "such_places_per_nm2": 2.96, "r²SCAN": {"nearest_site_of_the_clean_cell_A": 1.64, "guest_to_neighbours_A": {"N": [1.51, 1.51, 1.57]}, "guest_Voronoi_volume_A3": 6.6, "largest_move_of_the_host_A": 0.38, "guest_Bader_charge_e": 1.82, "segregation_energy_eV": -0.42}}, {"form": "interstitial, 0.3 Å from the plane, towards the TiN", "such_places_per_nm2": 2.96, "r²SCAN": {"nearest_site_of_the_clean_cell_A": 1.62, "guest_to_neighbours_A": {"N": [1.5, 1.5]}, "guest_Voronoi_volume_A3": 7.1, "largest_move_of_the_host_A": 0.34, "guest_Bader_charge_e": 1.31, "segregation_energy_eV": -0.36}}, {"form": "interstitial, 0.7 Å from the plane, towards the TiN", "such_places_per_nm2": 2.96, "r²SCAN": {"nearest_site_of_the_clean_cell_A": 1.65, "guest_to_neighbours_A": {"N": [1.51, 1.54, 1.55]}, "guest_Voronoi_volume_A3": 6.6, "largest_move_of_the_host_A": 0.34, "guest_Bader_charge_e": 1.83, "segregation_energy_eV": -0.3}}], "lowest_form": {"segregation_energy_eV": {"r²SCAN": -0.7, "PBEsol": -1.14, "RPBE": -0.72}, "agreement": "The methods agree on the sign. In r²SCAN, PBEsol and RPBE the interface binds the guest. They span 0.44 eV, or 39% of the largest."}, "cohesion": {"method": "The cell is parted between its two materials by 13 Å of vacuum, with a dipole correction, and relaxed. The change in the work of separation is the guest's energy on the faces less that in its lowest form at the interface (Rice and Wang's measure), so a positive one strengthens it and a negative one embrittles it. This is ideal brittle parting, with no plasticity, and it matters only as far as the guest gathers there. r²SCAN relaxed 6 of the potential's forms on the faces. The two materials stay joined at the cell's second interface.", "lab_check": "This sort missed its lab check, of the sign of a guest's effect on adhesion. With the guest in the lowest form that counted on either face, r²SCAN (in some cases r²SCAN+rVV10) had the right sign in 12 of 13 cases where it lowers a measured adhesion, and in 6 of 11 where it raises one (3 of 11 before we found values on oxides' faces unsound, and stopped counting them). With the guest kept on the wire's face those were 9 of 13 and 9 of 11. Most of the measurements are loose, and a bare face can be far more reactive than a real one.", "with_the_guest_on_the_face_of_the_wire": {"form": "added, 1.2 Å beyond the outermost plane of the face of Ru", "r²SCAN": {"guest_to_neighbours_A": {"Ru": [2.01, 2.01, 2.01]}, "largest_move_of_the_host_A": 0.12, "guest_Bader_charge_e": 0.02, "change_in_work_function_eV": 0.12, "segregation_energy_eV": -1.16}, "change_in_work_of_separation_eV_per_guest": {"r²SCAN": -0.46, "PBEsol": 0.04, "RPBE": -0.2}, "at_this_coverage": {"r²SCAN": {"J_m2": -0.07, "percent_of_the_clean_work": -2.8}}, "agreement": "In r²SCAN and RPBE it lowers the work of this parting, which isn't the easiest. In PBEsol the value is within 0.05 eV of zero. They span 0.50 eV, or 109% of the largest."}, "with_the_guest_on_the_face_of_the_other_material": {"form": "added, 0.3 Å beyond the outermost plane of the face of TiN", "r²SCAN": {"guest_to_neighbours_A": {"N": [1.49, 1.49, 1.49]}, "largest_move_of_the_host_A": 0.29, "guest_Bader_charge_e": 2.2, "change_in_work_function_eV": -0.62, "segregation_energy_eV": -2.74}, "change_in_work_of_separation_eV_per_guest": {"r²SCAN": -2.04, "PBEsol": -2.24, "RPBE": -1.78}, "at_this_coverage": {"r²SCAN": {"J_m2": -0.32, "percent_of_the_clean_work": -12.3}}, "agreement": "The methods agree on the sign. In r²SCAN, PBEsol and RPBE it lowers the work of separation of the interface. They span 0.46 eV, or 21% of the largest."}}, "structure": {"about": "The lowest form at the interface, relaxed in r²SCAN, in Å, from the guest outwards. The interface is normal to z.", "cell": [[10.817, 0.0, 0.0], [-5.409, 9.368, 0.0], [0.0, 0.0, 21.232]], "atoms": "B 0.00 0.00 0.00; N -1.10 -1.01 0.36; N -0.33 1.46 0.36; N 1.43 -0.45 0.36; Ru 1.40 -0.74 -1.67; Ru -0.07 1.59 -1.67; Ru -1.34 -0.85 -1.67; Ti -1.76 0.53 1.51; Ti 0.43 -1.79 1.51; Ti 1.34 1.26 1.51; N 0.00 0.00 2.72; N -3.25 0.96 0.33; N 0.80 -3.29 0.33; N 2.45 2.34 0.33; Ru 2.63 1.66 -1.59; Ru -2.76 1.45 -1.59; Ru 0.12 -3.11 -1.59; Ti -2.48 -2.37 1.25; Ti -0.81 3.34 1.25; Ti 3.30 -0.97 1.25; N -2.93 -0.74 2.60; N 0.83 2.91 2.60; N 2.11 -2.17 2.60; N -0.85 -2.91 2.60; N -2.09 2.19 2.60; N 2.95 0.71 2.60; Ru 1.35 0.79 -3.69; Ru 0.01 -1.57 -3.69; Ru -1.37 0.77 -3.69; Ti -1.24 -1.20 3.87; Ti -0.42 1.68 3.87; Ti 1.66 -0.47 3.87; Ru 4.04 -0.74 -1.57; Ru -1.39 3.87 -1.57; Ru -2.66 -3.13 -1.57; Ru 2.75 -3.10 -1.59; Ru 1.30 3.93 -1.59; Ru -4.06 -0.84 -1.59; N -2.09 -4.07 0.20; N -2.47 3.85 0.20; N 4.57 0.22 0.20; N -4.15 -1.93 0.19; N 0.41 4.56 0.20; N 3.75 -2.63 0.19; Ti -3.72 2.66 1.21; Ti -0.44 -4.56 1.21; Ti 4.17 1.90 1.21; Ti -4.57 -0.25 1.24; Ti 2.07 4.08 1.24; Ti 2.50 -3.83 1.24; Ru 2.71 -1.57 -3.69; Ru 0.00 3.13 -3.69; Ru -2.72 -1.57 -3.69; Ti -3.36 0.96 3.80; Ti 0.85 -3.39 3.80; Ti 2.51 2.43 3.80; N -1.66 0.48 5.05; N 1.25 1.20 5.05; N 0.42 -1.68 5.05; Ru 4.05 0.79 -3.62; Ru -2.71 3.11 -3.63; Ru -1.35 -3.91 -3.63; Ru 2.72 3.14 -3.65; Ru 1.36 -3.93 -3.65; Ru -4.08 0.79 -3.65; Ru -3.99 3.86 -1.49; N 4.98 -1.44 2.53; N -5.00 1.45 2.54; Ru -5.48 1.52 -1.49; Ti -2.08 -4.05 3.75; Ti -2.47 3.83 3.75; Ti 4.55 0.22 3.75; Ti -4.18 -1.91 3.75; Ti 0.43 4.57 3.75; Ti 3.75 -2.66 3.75; Ru 1.36 -0.78 -5.79; Ru -0.01 1.57 -5.79; Ru -1.35 -0.79 -5.79; N -2.51 -2.41 4.99; N -0.83 3.38 4.99; N 3.35 -0.97 4.99; N -5.41 3.12 0.04; Ti 5.41 -3.12 1.29; Ti 0.00 0.00 6.39; Ru 5.40 -3.12 -1.57; N -4.16 4.31 2.54; N 4.17 -4.34 2.53; Ru 2.70 1.57 -5.78; Ru 0.00 -3.13 -5.78; Ru -2.71 1.56 -5.78; Ru 5.40 -1.57 -3.63; Ru 4.06 -3.91 -3.64; N -3.75 2.65 4.95; N -0.42 -4.57 4.95; N 4.17 1.92 4.95; N -4.58 -0.25 4.98; N 2.07 4.09 4.98; N 2.51 -3.84 4.98; Ti -2.92 -0.76 6.27; Ti 0.81 2.91 6.27; Ti 2.12 -2.15 6.27; Ti -2.11 2.13 6.35; Ti -0.78 -2.89 6.35; Ti 2.90 0.77 6.35; Ru 4.05 -0.78 -5.77; Ru -1.36 3.90 -5.77; Ru -2.70 -3.13 -5.77; Ru 2.71 -3.13 -5.77; Ru 1.35 3.91 -5.77; Ru -4.06 -0.78 -5.77; Ru -5.41 3.12 -3.59; Ti -5.41 3.12 3.74; N -0.42 1.74 7.39; N -1.30 -1.23 7.39; N 1.72 -0.51 7.39; N 5.41 -3.12 4.98; Ru -6.76 3.99 -1.49; N -3.38 0.92 7.23; N 0.89 -3.39 7.23; N 2.49 2.47 7.23; Ru -4.06 3.89 -5.77; Ru 1.35 0.77 -7.91; Ru -1.35 0.78 -7.91; Ru -0.01 -1.56 -7.91; Ru -5.42 1.57 -5.77; Ti 5.01 -1.44 6.26; Ti -5.02 1.43 6.30; N -7.06 3.61 2.54; N 7.09 -3.59 2.53; Ru 5.41 -3.12 -5.77; Ru 0.01 3.12 -7.93; Ru 2.70 -1.57 -7.93; Ru -2.71 -1.56 -7.93; N -2.48 3.83 7.23; N -2.08 -4.07 7.23; N 4.56 0.23 7.23; Ru 6.76 -3.90 -3.64; Ti 4.15 -4.31 6.26; Ti -4.13 4.31 6.30; N -4.16 -1.94 7.38; N 0.40 4.57 7.38; N 3.76 -2.64 7.38; Ru 2.71 3.12 -7.92; Ru 4.07 0.77 -7.92; Ru -2.71 3.13 -7.92; Ru -4.06 0.78 -7.92; Ru -1.36 -3.91 -7.92; Ru 1.35 -3.91 -7.92; Ru -1.32 0.87 9.11; Ru -0.09 -1.58 9.11; Ru 1.42 0.71 9.11; N -5.41 3.12 7.17; Ru -2.74 -1.54 9.04; Ru 0.04 3.14 9.04; Ru 2.70 -1.60 9.04; Ru -6.75 3.91 -5.77; Ru 4.05 -3.90 -7.93; Ru 5.41 -1.56 -7.93; Ru -3.98 0.84 9.16; Ru 1.26 -3.87 9.16; Ru 2.72 3.03 9.16; Ru -2.69 3.22 9.15; Ru -1.44 -3.94 9.15; Ru 4.13 0.73 9.15; Ru -5.41 3.12 -7.91; Ti 7.06 -3.62 6.26; Ti -7.07 3.63 6.30; Ru 1.34 -0.79 -10.06; Ru 0.01 1.56 -10.06; Ru -1.36 -0.77 -10.06; Ru -2.69 1.57 -10.03; Ru -0.01 -3.11 -10.03; Ru 2.70 1.54 -10.03; Ru 4.04 -3.86 9.13; Ru 5.45 -1.57 9.13; Ru 4.05 -0.79 -10.05; Ru -2.71 -3.11 -10.05; Ru -1.34 3.90 -10.05; Ru 1.35 3.90 -10.06; Ru -4.05 -0.78 -10.06; Ru 2.70 -3.12 -10.06; Ru -5.41 3.12 9.16; Ru 6.76 -3.91 -7.93; Ru -5.40 1.57 -10.02; Ru -4.06 3.90 -10.02; Ru 5.41 -3.12 -10.06; Ru 6.73 -3.93 9.13; Ru -6.76 3.90 -10.02"}, "run_times": ["relaxations with the learned potential PET-MAD, which propose the guest's sites, 4 runs (96 to 187 atoms): 93 to 479 s each on 16 vCPUs (AMD EPYC, Intel Xeon).", "r²SCAN relaxation, 3 runs (96 to 97 atoms): 80 to 240 s each on 8 vCPUs (AMD EPYC, Intel Xeon).", "r²SCAN single point, with a search for lower electronic states, in the DFT code, 3 runs (96 to 97 atoms): 664 to 714 s each on 8 vCPUs (AMD EPYC).", "PBEsol stresses of the perfect crystal, for its lattice, in the DFT code (2 atoms): 13 s on 16 vCPUs (AMD EPYC).", "PBEsol single point, with a search for lower electronic states, in the DFT code, 2 runs (96 to 97 atoms): 567 to 578 s each on 8 vCPUs (AMD EPYC, Intel Xeon).", "RPBE stresses of the perfect crystal, for its lattice, in the DFT code (2 atoms): 13 s on 16 vCPUs (AMD EPYC).", "RPBE single point, with a search for lower electronic states, in the DFT code, 2 runs (96 to 97 atoms): 588 to 767 s each on 8 vCPUs (AMD EPYC, Intel Xeon).", "r²SCAN relaxation, 14 runs (186 to 188 atoms): 243 to 3,063 s each on 16 vCPUs (AMD EPYC, AMD EPYC 9R45, Intel Xeon, Intel Xeon 6975P-C).", "r²SCAN single point, with a search for lower electronic states, in the DFT code, 7 runs (187 to 188 atoms): 1,184 to 3,263 s each on 16 vCPUs (AMD EPYC, Intel Xeon).", "PBEsol single point, with a search for lower electronic states, in the DFT code (188 atoms): 1,106 s on 16 vCPUs (Intel Xeon).", "PBEsol single point, with a search for lower electronic states, in the DFT code, 2 runs (187 atoms): 38 to 45 s each on one H200.", "RPBE single point, with a search for lower electronic states, in the DFT code (188 atoms): 712 s on 16 vCPUs (Intel Xeon).", "RPBE single point, with a search for lower electronic states, in the DFT code, 2 runs (187 atoms): 40 s each on one H200.", "r²SCAN relaxation (187 atoms): 22 s on one H200.", "r²SCAN relaxation, 2 runs (187 to 188 atoms): 28 to 42 s each on one H100.", "r²SCAN single point, with a search for lower electronic states, in the DFT code (187 atoms): 84 s on one H200.", "r²SCAN single point, with a search for lower electronic states, in the DFT code, 2 runs (188 atoms): 76 to 82 s each on one H100.", "PBEsol single point, with a search for lower electronic states, in the DFT code, 2 runs (188 atoms): 42 to 49 s each on one H100.", "RPBE single point, with a search for lower electronic states, in the DFT code, 2 runs (188 atoms): 42 s each on one H100."]}